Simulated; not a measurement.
{"material": "amorphous Y₁O₀.₉₁N₀.₃₉ on 4H-SiC", "family": "amorphous insulators on GaN and silicon carbide", "design": {"channel": "4H-SiC", "host": "Y", "guest": null, "share": 0.5, "nitrogen": 0.3}, "what": "one cell of amorphous Y₁O₀.₉₁N₀.₃₉", "formula": "Y43N17O39", "method": "Quenched from the melt with the learned potential PET-MAD, which also gave the vibrations, and relaxed with its cell in r²SCAN (our DFT code). The gap with vibrations is from one snapshot, so its difference from the gap at rest is noisy. A gap is at Γ. It passes over one filled level for every 20 anions, and up to as many empty ones that are spread over fewer than ten atoms. The optical permittivity is from r²SCAN in VASP.", "check_against_measurements": {"summary": "Barriers for holes were compared with 18 photoemission values from three groups, mostly of simple oxides on GaN. A change of insulator within one group's values was 0.63 eV off, against 1.03 eV for predicting no change, but among the metal oxides alone it was hardly better than predicting no change. Barriers for electrons failed the same check (1.6 eV off, no better than no change), and oxynitrides, the interface's own dipole and the other properties are unchecked.", "properties": {"barrier for holes": {"bar": "missed, with an error in a change of 0.63 eV, where 0.5 was allowed and predicting no change gives 1.03", "least_change_taken_as_resolved": "0.65 eV"}}, "failed": {"barrier for electrons": "an error in a change of 1.63 eV, against a bar of 0.50 and 1.60 for predicting no change"}}, "known_limit": "Against 12 measured cases on GaN and SiC, ten of this method's conduction edges were within about 0.8 eV, as often high as low. MgO's was about 3 eV too low, and that of an oxide of Al and Ti 1.5 eV too high. So a change in the barrier for electrons between insulators was no better than predicting none.", "caveats": ["By our own rule, a cell is partly crystallised if its cations' strongest Bragg peak is over half a perfect crystal's. Glassy ones have 0.15 to 0.4 of it, and some lie between.", "The hybrid's gaps of these glasses can miss those of real films by about 2 eV either way. Silica's is 9.9 eV against a measured 8.9 (Afanas'ev and Stesmans, 2000), and MgO's barriers on GaN are 2.3 eV for holes and 0.1 for electrons, against a measured 1.2 and 2.8 (Supardan and colleagues, 2019)."], "quench_ps": 13.8, "partly_crystallised": false, "density_g_cm3": 4.832, "optical_permittivity_zz": 4.638, "gap_ev": {"r2scan": 2.18, "hse06": 2.877, "dielectric_dependent_pbe0": 3.352, "dielectric_dependent_pbe0_with_vibrations": 3.213}, "cations": {"Y": {"anions_around": 5.674, "median_bond_angstrom": 2.31}}, "largest_force_left_ev_angstrom": 0.044, "structure_from_learned_potential": {"lattice_angstrom": [[11.745, 0.0, 0.0], [0.0, 11.745, 0.0], [0.0, 0.0, 11.745]], "sites_fractional": [["O", 0.8376, 0.0763, 0.5223], ["Y", 0.8021, 0.7216, 0.7814], ["N", 0.2722, 0.2681, 0.4535], ["O", 0.097, 0.3946, 0.3083], ["Y", 0.2843, 0.8752, 0.6171], ["Y", 0.6817, 0.7239, 0.0486], ["N", 0.5723, 0.7137, 0.3898], ["Y", 0.9689, 0.6967, 0.5285], ["O", 0.4146, 0.9507, 0.7345], ["O", 0.1235, 0.8372, 0.5101], ["Y", 0.9496, 0.7771, 0.1076], ["O", 0.2301, 0.0647, 0.2034], ["Y", 0.0726, 0.8568, 0.8399], ["O", 0.21, 0.742, 0.7967], ["N", 0.5955, 0.4846, 0.6272], ["Y", 0.9341, 0.4836, 0.2492], ["Y", 0.5471, 0.6695, 0.5789], ["Y", 0.8864, 0.9733, 0.3116], ["N", 0.7475, 0.5866, 0.9135], ["Y", 0.2572, 0.6086, 0.6793], ["O", 0.1928, 0.1965, 0.9212], ["O", 0.1605, 0.9939, 0.708], ["Y", 0.846, 0.2122, 0.1365], ["Y", 0.1385, 0.2084, 0.3141], ["N", 0.348, 0.0037, 0.4868], ["O", 0.7701, 0.3533, 0.269], ["O", 0.0865, 0.4577, 0.848], ["O", 0.3238, 0.3761, 0.0047], ["N", 0.8617, 0.8389, 0.4463], ["Y", 0.462, 0.3526, 0.5884], ["Y", 0.1865, 0.6161, 0.9481], ["N", 0.6442, 0.7887, 0.6925], ["Y", 0.191, 0.9224, 0.3502], ["N", 0.5626, 0.5837, 0.1199], ["N", 0.8811, 0.5847, 0.3999], ["N", 0.8289, 0.6131, 0.1441], ["Y", 0.726, 0.215, 0.4051], ["O", 0.0775, 0.5411, 0.1017], ["O", 0.3034, 0.4375, 0.6296], ["Y", 0.4828, 0.8969, 0.3814], ["Y", 0.2584, 0.3563, 0.81], ["Y", 0.9308, 0.5274, 0.9688], ["Y", 0.374, 0.929, 0.1077], ["N", 0.7788, 0.8591, 0.1864], ["O", 0.3161, 0.5283, 0.326], ["N", 0.4413, 0.0895, 0.9713], ["Y", 0.3005, 0.0511, 0.8448], ["O", 0.3758, 0.2121, 0.712], ["Y", 0.7397, 0.908, 0.5722], ["Y", 0.2326, 0.4572, 0.1739], ["O", 0.3684, 0.713, 0.5832], ["O", 0.3386, 0.8205, 0.2669], ["O", 0.8265, 0.3216, 0.5387], ["O", 0.9871, 0.1337, 0.2281], ["O", 0.7359, 0.8534, 0.9107], ["O", 0.9344, 0.8377, 0.6971], ["O", 0.2225, 0.9432, 0.9755], ["Y", 0.6433, 0.996, 0.1438], ["Y", 0.799, 0.1856, 0.6707], ["O", 0.604, 0.9833, 0.4889], ["O", 0.7514, 0.0999, 0.2636], ["O", 0.8611, 0.3332, 0.7872], ["Y", 0.5699, 0.9011, 0.8343], ["O", 0.1045, 0.5561, 0.575], ["O", 0.0986, 0.0743, 0.4508], ["Y", 0.32, 0.2018, 0.0673], ["O", 0.3185, 0.6054, 0.0836], ["Y", 0.7026, 0.4607, 0.1055], ["Y", 0.5044, 0.0755, 0.6109], ["O", 0.3254, 0.5359, 0.84], ["Y", 0.5836, 0.1882, 0.9053], ["O", 0.9325, 0.0912, 0.7556], ["O", 0.533, 0.8553, 0.0329], ["Y", 0.2183, 0.1591, 0.5853], ["Y", 0.4103, 0.1699, 0.3523], ["N", 0.6543, 0.0783, 0.7569], ["Y", 0.7593, 0.7172, 0.3225], ["N", 0.4831, 0.024, 0.2389], ["Y", 0.0016, 0.9802, 0.5856], ["O", 0.1136, 0.2795, 0.6936], ["O", 0.0132, 0.6943, 0.9314], ["O", 0.0453, 0.8916, 0.2277], ["O", 0.8787, 0.38, 0.0652], ["N", 0.5493, 0.2255, 0.4784], ["Y", 0.0152, 0.2344, 0.8545], ["Y", 0.0775, 0.0295, 0.0824], ["Y", 0.7078, 0.457, 0.7872], ["Y", 0.4356, 0.6485, 0.2511], ["O", 0.9507, 0.1456, 0.9962], ["Y", 0.4518, 0.5111, 0.9799], ["Y", 0.7604, 0.4884, 0.5107], ["O", 0.7148, 0.1228, 0.0198], ["N", 0.8528, 0.5691, 0.6612], ["O", 0.3011, 0.2845, 0.2254], ["Y", 0.2137, 0.4462, 0.4537], ["Y", 0.9907, 0.4395, 0.6747], ["O", 0.5948, 0.3787, 0.9342], ["Y", 0.8354, 0.0145, 0.9071], ["N", 0.971, 0.9148, 0.9841]]}, "structure_after_r2scan": {"lattice_angstrom": [[11.675, -0.057, 0.01], [-0.057, 11.905, -0.066], [0.01, -0.066, 11.585]], "sites_fractional": [["O", 0.8367, 0.0772, 0.5155], ["Y", 0.799, 0.7212, 0.7842], ["N", 0.2774, 0.2654, 0.4561], ["O", 0.0961, 0.3911, 0.31], ["Y", 0.2851, 0.8737, 0.6186], ["Y", 0.677, 0.7213, 0.0507], ["N", 0.574, 0.712, 0.3894], ["Y", 0.9691, 0.695, 0.5313], ["O", 0.4153, 0.9528, 0.7346], ["O", 0.1237, 0.8364, 0.5124], ["Y", 0.9438, 0.7855, 0.109], ["O", 0.2343, 0.0652, 0.2082], ["Y", 0.0763, 0.8554, 0.8449], ["O", 0.2102, 0.7394, 0.7962], ["N", 0.5934, 0.4816, 0.6223], ["Y", 0.9361, 0.485, 0.2483], ["Y", 0.5476, 0.6672, 0.5776], ["Y", 0.8849, 0.9787, 0.3181], ["N", 0.7399, 0.5886, 0.9143], ["Y", 0.2582, 0.6092, 0.677], ["O", 0.194, 0.1999, 0.9171], ["O", 0.1623, 0.9919, 0.7093], ["Y", 0.847, 0.2143, 0.1336], ["Y", 0.1389, 0.2077, 0.315], ["N", 0.3466, 0.0033, 0.4846], ["O", 0.7685, 0.3568, 0.2713], ["O", 0.084, 0.4562, 0.8473], ["O", 0.3264, 0.3765, 0.0024], ["N", 0.8639, 0.8404, 0.4529], ["Y", 0.4589, 0.3492, 0.58], ["Y", 0.1847, 0.6124, 0.9499], ["N", 0.643, 0.7866, 0.6946], ["Y", 0.1917, 0.9229, 0.3512], ["N", 0.5601, 0.5819, 0.1219], ["N", 0.8822, 0.586, 0.401], ["N", 0.8304, 0.6142, 0.1426], ["Y", 0.728, 0.2169, 0.4024], ["O", 0.0786, 0.5316, 0.1014], ["O", 0.3049, 0.4389, 0.6293], ["Y", 0.484, 0.892, 0.3818], ["Y", 0.2577, 0.3589, 0.8054], ["Y", 0.9266, 0.5321, 0.9712], ["Y", 0.3745, 0.9319, 0.1079], ["N", 0.7767, 0.8603, 0.1918], ["O", 0.3168, 0.526, 0.3292], ["N", 0.444, 0.0924, 0.9721], ["Y", 0.301, 0.0544, 0.8428], ["O", 0.3761, 0.2129, 0.71], ["Y", 0.7395, 0.9097, 0.5796], ["Y", 0.2342, 0.4538, 0.1744], ["O", 0.3707, 0.7151, 0.583], ["O", 0.3368, 0.8204, 0.2645], ["O", 0.833, 0.3251, 0.5377], ["O", 0.9872, 0.137, 0.2279], ["O", 0.736, 0.8546, 0.9154], ["O", 0.9317, 0.8425, 0.7067], ["O", 0.2219, 0.9484, 0.974], ["Y", 0.6469, 0.994, 0.1411], ["Y", 0.8027, 0.1871, 0.6666], ["O", 0.6012, 0.9748, 0.4951], ["O", 0.7528, 0.1026, 0.2602], ["O", 0.8571, 0.3341, 0.786], ["Y", 0.5699, 0.9003, 0.836], ["O", 0.1039, 0.5547, 0.574], ["O", 0.0969, 0.0723, 0.4506], ["Y", 0.3202, 0.2055, 0.0628], ["O", 0.3173, 0.6013, 0.0849], ["Y", 0.7001, 0.4613, 0.1072], ["Y", 0.505, 0.0763, 0.6107], ["O", 0.3241, 0.5373, 0.8393], ["Y", 0.5875, 0.1885, 0.9039], ["O", 0.9356, 0.0972, 0.7516], ["O", 0.5286, 0.853, 0.0303], ["Y", 0.2167, 0.1563, 0.5851], ["Y", 0.4098, 0.1606, 0.3499], ["N", 0.6588, 0.0759, 0.7535], ["Y", 0.7621, 0.7189, 0.3255], ["N", 0.4885, 0.0181, 0.2409], ["Y", 0.0019, 0.9762, 0.5876], ["O", 0.1119, 0.2814, 0.6892], ["O", 0.0138, 0.6959, 0.9375], ["O", 0.0429, 0.8981, 0.2291], ["O", 0.8758, 0.3809, 0.0619], ["N", 0.5507, 0.2195, 0.476], ["Y", 0.0136, 0.2433, 0.8569], ["Y", 0.0776, 0.0317, 0.084], ["Y", 0.7061, 0.458, 0.785], ["Y", 0.4325, 0.6486, 0.2512], ["O", 0.9531, 0.1462, 0.9945], ["Y", 0.4527, 0.5112, 0.9769], ["Y", 0.7597, 0.4863, 0.5067], ["O", 0.7175, 0.1212, 0.0162], ["N", 0.8511, 0.5678, 0.6634], ["O", 0.3, 0.2837, 0.2244], ["Y", 0.213, 0.442, 0.4555], ["Y", 0.9865, 0.4369, 0.6697], ["O", 0.5953, 0.3765, 0.9366], ["Y", 0.8392, 0.0151, 0.9016], ["N", 0.9707, 0.9184, 0.9848]]}, "run_times": ["r²SCAN and HSE06 on the channel's crystal in our DFT code (8 atoms): 8 s on 16 vCPUs (Intel Xeon).", "melt, quench and vibrations of the glass with PET-MAD, 6 runs (99 atoms): 997 to 1,136 s each on 4 vCPUs (Intel Xeon).", "r²SCAN relaxation of the glass in our DFT code, 6 runs (99 atoms): 90 to 743 s each on 16 vCPUs (AMD EPYC).", "levels of the glass in our DFT code, once with HSE06 and twice with dielectric-dependent PBE0, 6 runs (99 atoms): 201 to 365 s each on 16 vCPUs (AMD EPYC).", "melt and quench of the insulator on the channel with PET-MAD, 10 runs (273 atoms): 722 to 1,572 s each on 16 vCPUs (AMD EPYC, Intel Xeon).", "r²SCAN relaxation of the stack in our DFT code, 10 runs (369 atoms): 223 to 718 s each on 16 vCPUs (AMD EPYC, Intel Xeon)."]}